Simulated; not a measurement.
{"formula": "CaH2P2O7", "space_group": "C2/c", "property": "point defect", "of": {"defect": "interstitial H"}, "method": {"name": "r²SCAN supercell at one k-point, searched from several starting structures in PBEsol, corrected for its size, and set against HSE06's band edges", "program": "VASP 6.6.1, with our DFT code for the band edges and the permittivity, and pydefect 0.10.1 for the correction", "known_error": "Hydrogen's levels were 0.07 eV from measured ones on average in eight semiconductors, though in wide gaps it came out deep where a shallow state is also seen; formation energies were 0.5 eV off for Schottky and Frenkel pairs, nearly all in halides, and a like calculation of neutral oxygen vacancies was 0.8 eV off."}, "notes": ["Only its likeliest places were calculated, so a lower one may have been missed. Only the nearest neighbours are listed, so longer bonds may be left out. HSE06 often makes so wide a gap too narrow, by a few tenths of an eV or, in the widest, by over 2 eV, so levels may lie further from one edge or both than is given, and one just inside the true gap may be missed. The edges' error also passes into the formation energies of charged states, and of those with a shallow or localised carrier.", "The remaining notes are on the crystal's structure and ground state.", "The gap in r²SCAN is typically 20 to 30% too narrow, by our tests."], "structure": {"cell": {"a": 7.355, "b": 8.094, "c": 9.81, "beta": 100.97}, "sites": [["Ca", "4a", 0, 0, 0], ["H", "8f", 0.2138, 0.293, 0.1509], ["P", "8f", 0.1643, 0.3849, 0.6907], ["O", "4e", 0, 0.5252, 0.25], ["O", "8f", 0.0918, 0.24, 0.6049], ["O", "8f", 0.1949, 0.1728, 0.174], ["O", "8f", 0.2433, 0.0206, 0.8755]], "relaxed_in": "r²SCAN", "starting_structure": "a calculated one from the Materials Project"}, "values": {"host_band_gap_eV": 7.7, "stable_charges": [1, -1], "transition_levels": [{"charges": "+1/-1", "above_valence_band_eV": 4.3, "below_conduction_band_eV": 3.4}], "formation_energy_with_fermi_level_at_valence_band_top_eV": {"+1": -2.49, "-1": 6.11}, "formation_energy_with_fermi_level_in_mid_gap_eV": 1.36, "growth_for_these_energies": {"favours_the_defect": "most", "chemical_potentials_from_elements_at_0_K_eV": {"H": -0.71}, "in_equilibrium_with": ["H₂ gas at 1000 K and 1 bar"]}, "opposite_growth": {"chemical_potentials_from_elements_at_0_K_eV": {"H": -1.18}, "in_equilibrium_with": ["O₂ gas at 1000 K and 1 bar", "solid CaP₂O₆"], "adds_to_formation_energy_eV": 0.47}}, "ground_state": {"method": "r²SCAN", "program": "our DFT code", "energy_above_hull_meV_per_atom": 0, "magnetic_order": "none"}, "notes_on_the_results": {"notes": ["Charges from +1 to −1 were calculated, in a supercell of 96 atoms whose images lie 10.9 Å apart. There, at one mean-value k-point, away from Γ, VASP relaxed about 14 defect structures with PBEsol, and then, with r²SCAN, the best at each charge that the defect held. A relaxation stops, often at its first step in the second functional, once it is predicted to gain under 4 meV more in the first or 8 meV in the second, and that gain is counted. One that runs out of steps may have up to 50 meV left. The size correction (after Kumagai and Oba) uses a static permittivity of 5.0 to 7.0 by axis.", "Aligned by the mean electrostatic potential, HSE06's valence-band top lies 0.83 eV below r²SCAN's, and its conduction-band bottom 0.35 eV above r²SCAN's, whose gap is 6.52 eV with the supercell's settings. Unless it is said below, a deep level stays put while those edges move, so its depth changes by that edge's shift.", "The level (+1/−1) takes more than one electron at once (negative U), and there the charge 0 lies 1.39 eV higher.", "At a charge of +1, it has 1 O at 1.07 Å. At a charge of −1, it has 1 H at 0.77 Å, and one H atom has moved 1.7 Å towards it.", "With the Fermi level at the valence-band top, the formation energy is 3.20 eV at a charge of 0. By these runs that charge is never stable.", "H₂ and O₂ are taken as no richer than at 1000 K and 1 bar, and all else is at 0 K. Steam and hydrogen's other gaseous compounds are counted only as solids at 0 K, so in a crystal that hydrogen reduces easily the true formation energy is higher. With the Fermi level less than 2.49 eV above the valence-band top, or less than 1.59 eV below the conduction-band bottom, its energy is below zero, so it would form until it had pushed the Fermi level back.", "At −1 the search also started from H₂, which this H may form by taking one of the host's protons. Where that left a charge with several likely forms, r²SCAN relaxed each, and chose among them. A lower form that none of the starts leads to isn't ruled out."]}, "run_times": {"this_property": ["Our DFT code, r²SCAN single point (24 atoms, 30 k-points): 14 s on 4 vCPUs (AMD EPYC).", "Our DFT code, HSE06 single point with band energies (24 atoms, 18 k-points, bands at 1 k-point): 42 s on 16 vCPUs (AMD EPYC).", "Our DFT code, r²SCAN single point with band energies (24 atoms, 75 k-points, bands at 4 k-points): 4 s on 16 vCPUs (AMD EPYC).", "Our DFT code, r²SCAN DFPT Γ-point phonons, permittivity and Born charges with their ground state (24 atoms, 30 k-points, further k-points of its own for the field's response): 35 s on 16 vCPUs (AMD EPYC).", "pydefect, finite-size charge corrections, 14 runs: 2 to 4 s each on 4 vCPUs, summing to 35 s.", "Its runs, timed or not, include those on the perfect crystal, and any on an element, but not those behind its hull of competing phases."]}}